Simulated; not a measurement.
{"formula": "Na4Ga3Ge3O12Cl", "space_group": "P-43n", "property": "Bader charges", "method": {"name": "r²SCAN, with Bader's analysis of the density", "program": "our DFT code", "known_error": "In our tests on over 100 crystals, our DFT code's and VASP's mean charges of an element differed by 0.01 e in the median, and by about 0.3 e at most, in perchlorates, where our DFT code's match a calculation with all the electrons."}, "notes": ["A Bader charge is not an oxidation state: in a salt it's usually smaller, and in an alloy it also counts how the atoms share the space.", "Our own script averages the atoms' charges, and gives any maximum of the density on a bond between two like atoms of a non-metal or metalloid to those atoms.", "The remaining notes are on the crystal's structure and ground state.", "The gap in r²SCAN is typically 20 to 30% too narrow, by our tests."], "values": {"mean_charges_e": {"Na": 0.89, "Ga": 1.98, "Ge": 2.49, "O": -1.34, "Cl": -0.87}, "mean_basin_volumes_Å3": {"Na": 9.6, "Ga": 9.1, "Ge": 8.1, "O": 18.9, "Cl": 44.6}}, "structure": {"cell": {"a": 9.115}, "sites": [["Na", "8e", 0.1694, 0.1694, 0.1694], ["Ga", "6c", 0.25, 0.5, 0], ["Ge", "6d", 0.25, 0, 0.5], ["O", "24i", 0.0826, 0.3618, 0.6454], ["Cl", "2a", 0, 0, 0]], "relaxed_in": "r²SCAN", "starting_structure": "a calculated one from the Materials Cloud three-dimensional crystals database, as copied in the data set Massive Atomic Diversity"}, "ground_state": {"method": "r²SCAN", "program": "our DFT code", "energy_above_hull_meV_per_atom": 0, "magnetic_order": "none"}, "notes_on_the_results": {"notes": ["The basins leave out 5% of the cell, where the density is under 0.001 electrons per bohr³."]}, "run_times": {"this_property": ["Our DFT code, r²SCAN single point with Bader charges (46 atoms, 54 k-points): 21 s on 16 vCPUs (AMD EPYC)."]}}